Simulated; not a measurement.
{"material": "KTa₀.₇₅Sb₀.₂₅O₃/YInO₃ on SrTiO₃(001)", "family": "junctions of perovskite oxides", "design": {"substrate": "SrTiO3", "face": "001", "first": "KTa0.75Sb0.25O3", "second": "YInO3"}, "junction": "KTa₀.₇₅Sb₀.₂₅O₃/YInO₃ on SrTiO₃(001)", "structure": "perovskite", "substrate": "SrTiO₃", "face": "(001)", "method": {"program": "dft", "version": "0.2.0 for most permittivities and relaxations of superlattices", "settings": "PAW at 520 eV. Each layer is relaxed in r²SCAN as a strained bulk crystal. Its band edges are those of a dielectric-dependent hybrid, which is PBE0 with its share of exact exchange set once to the inverse of the layer's electronic permittivity in r²SCAN. r²SCAN adds the shifts from a finer k-mesh and from spin–orbit coupling. The potentials at the atoms of an r²SCAN superlattice line up the two layers, whose middles are held while the interfaces relax, and the barriers are the mean of its two interfaces'."}, "check_against_measurements": {"summary": "The barrier for holes was compared with five measured junctions (Schafranek et al., 2011; Treske et al., 2015; Baniecki et al., 2017; Kim et al., 2019; Hoffmann et al., 2026), which are too few for a verdict. Two of the five are photoemission values that their authors think 0.3 and 0.4 eV too small, and two more junctions were left out since laboratories disagree. Its mean error was 0.58 eV in a value, more than the measured values' mean size of 0.34 eV, and 0.43 eV in a change between two junctions, which beats predicting no change (0.73 eV) only through one of the five. Two barriers calculated as 1.1 eV were measured as 0.16 and 0.30 eV, and one calculated as −0.54 eV as 0.15 eV. HSE06, which hadn't been chosen beforehand, did better on the same five, with 0.37 eV in a value and 0.16 eV in a change. The barrier for electrons did worse than predicting no change, with a mean error of 1.2 eV on six junctions, whose values were derived from valence offsets and gaps, or from tunnelling fits that their authors call underestimates (Kim et al., 2017 and 2019; Cho et al., 2021). Alloys and the gaps are unchecked.", "properties": {"barrier for holes": {"bar": "missed, with too few cases, an error in a change of 0.43 eV, against a bar of 0.35 and 0.73 for predicting no change, and an error in a value of 0.58 eV, against a bar of 0.17", "least_change_taken_as_resolved": "0.75 eV"}}, "failed": {"barrier for electrons": "an error in a change of 0.83 eV, against a bar of 0.13 and 0.27 for predicting no change"}}, "warnings": "An alloy is one small ordered cell, the interfaces are undoped, and the atoms don't vibrate. Whether a layer could be grown, or would relax its strain, separate or take another structure, is untested. Each bulk layer keeps a centre of inversion, so a ferroelectric is calculated unpolarised. The superlattice's free planes can polarise. In five junctions with a titanate, barring their moves in the plane changed the r²SCAN line-up by up to 0.05 eV. Relaxed in the DFT code's r²SCAN, eleven alloys' lattice constants lay from 0.1% below to 0.8% above the interpolated ones, so an alloy's strains can be out by that much. Two B cations in equal amounts are in rock-salt order, whose gap may be far from a random alloy's. The layers share an AO plane at one interface and a BO₂ plane at the other, and the barriers are the mean of the two. Those planes leave no charge even where the cations' valences differ, so any electron gas is left out.", "definitions": "The barrier for electrons is the second layer's conduction edge less the first's, and that for holes is the first's valence edge less the second's. Of the four methods, the last is the result, and the only one that the check against measurements speaks of. The substrate only sets the lattice in the plane. Strain is positive under tension, against a lattice that in an alloy is interpolated linearly between calculated ones.", "barriers_from_the_first_layer_into_the_second_eV": {"r²SCAN": {"electrons": 1.329, "holes": -0.753}, "HSE06": {"electrons": 1.27, "holes": -0.804}, "dielectric-dependent hybrid": {"electrons": 1.283, "holes": -0.711}, "that hybrid with spin–orbit coupling": {"electrons": 1.324, "holes": -0.711}}, "calculated_alignment": "staggered (type II)", "layers": [{"material": "KTa₀.₇₅Sb₀.₂₅O₃", "is_an_ordered_model_of_an_alloy": true, "strains_along_the_cell_vectors_in_the_plane_percent": [-1.95, -1.95], "principal_strains_in_the_plane_percent": [-1.95, -1.95], "strain_along_the_growth_percent": 0.7, "mean_bonds_A": {"Ta–O": 1.971, "Sb–O": 1.969}, "mean_B_O_B_angles_degrees": {"in the plane": 180.0, "across the plane": 180.0}, "electronic_permittivity_r2scan": 4.47, "share_of_exact_exchange": 0.224, "orbitals_of_the_edges_r2scan": {"valence": {"O 2p": 0.999}, "conduction": {"Ta 5d": 1.0}}, "gap_eV": {"r²SCAN": 2.829, "HSE06": 3.81, "dielectric-dependent hybrid": 4.327, "that hybrid with spin–orbit coupling": 4.285}, "structure_before_relaxing_A": {"symbols": ["O", "O", "O", "O", "O", "O", "O", "O", "O", "O", "O", "O", "Ta", "Ta", "Ta", "Sb", "K", "K", "K", "K"], "cell": [[5.524, 0.0, 0.0], [0.0, 5.524, 0.0], [0.0, 0.0, 8.061813]], "positions": [[1.2429, 1.5191, -0.201563], [4.0049, 1.2429, 0.201563], [1.5191, 4.2811, -0.201563], [4.2811, 4.0049, 0.201563], [0.276176, 0.0, 2.015453], [2.485824, 2.762, 2.015453], [1.2429, 1.5191, 4.232469], [4.0049, 1.2429, 3.829344], [1.5191, 4.2811, 4.232469], [4.2811, 4.0049, 3.829344], [-0.276176, 0.0, 6.04636], [3.038176, 2.762, 6.04636], [0.0, 0.0, 0.0], [2.762, 2.762, 0.0], [0.0, 0.0, 4.030907], [2.762, 2.762, 4.030907], [2.762, 0.0, 2.015453], [0.0, 2.762, 2.015453], [2.762, 0.0, 6.04636], [0.0, 2.762, 6.04636]]}, "structure_after_relaxing_A": {"symbols": ["O", "O", "O", "O", "O", "O", "O", "O", "O", "O", "O", "O", "Ta", "Ta", "Ta", "Sb", "K", "K", "K", "K"], "cell": [[5.524, 0.0, 0.0], [0.0, 5.524, 0.0], [-1.1e-05, 1e-05, 8.022611]], "positions": [[1.380555, 1.381198, 8.022593], [4.142812, 1.380566, 2.2e-05], [1.381177, 4.143444, 8.022589], [4.143434, 4.142812, 1.8e-05], [8e-06, -4e-06, 2.006508], [2.761951, 2.761994, 2.003874], [1.382789, 1.382849, 4.011336], [4.141146, 1.382796, 4.011275], [1.382843, 4.141214, 4.011336], [4.1412, 4.141161, 4.011276], [5.523981, 1.4e-05, 6.016103], [2.762038, 2.762016, 6.018737], [-0.0, 0.0, 0.0], [2.762, 2.762, 0.0], [-5e-06, 5e-06, 4.011306], [2.761995, 2.762005, 4.011306], [2.761977, 4e-06, 2.003401], [-1.9e-05, 2.762013, 2.003407], [2.762012, 6e-06, 6.01921], [8e-06, 2.761997, 6.019204]]}}, {"material": "YInO₃", "is_an_ordered_model_of_an_alloy": false, "strains_along_the_cell_vectors_in_the_plane_percent": [-2.68, -2.68], "principal_strains_in_the_plane_percent": [-2.68, -2.68], "strain_along_the_growth_percent": 4.54, "mean_bonds_A": {"In–O": 2.159}, "mean_B_O_B_angles_degrees": {"in the plane": 136.2, "across the plane": 135.5}, "electronic_permittivity_r2scan": 4.18, "share_of_exact_exchange": 0.239, "orbitals_of_the_edges_r2scan": {"valence": {"O 2p": 0.934, "In 4d": 0.062}, "conduction": {"O 2s": 0.274, "O 2p": 0.13, "In 5s": 0.334, "Y 4s": 0.011, "Y 5s": 0.249}}, "gap_eV": {"r²SCAN": 3.406, "HSE06": 4.275, "dielectric-dependent hybrid": 4.899, "that hybrid with spin–orbit coupling": 4.898}, "structure_before_relaxing_A": {"symbols": ["O", "O", "O", "O", "O", "O", "O", "O", "O", "O", "O", "O", "In", "In", "In", "In", "Y", "Y", "Y", "Y"], "cell": [[5.524, 0.0, 0.0], [0.0, 5.524, 0.0], [0.0, 0.0, 8.158804]], "positions": [[1.2429, 1.5191, -0.203972], [4.0049, 1.2429, 0.203972], [1.5191, 4.2811, -0.203972], [4.2811, 4.0049, 0.203972], [0.276197, 0.0, 2.039701], [2.485803, 2.762, 2.039701], [1.2429, 1.5191, 4.283374], [4.0049, 1.2429, 3.87543], [1.5191, 4.2811, 4.283374], [4.2811, 4.0049, 3.87543], [-0.276197, 0.0, 6.119103], [3.038197, 2.762, 6.119103], [0.0, 0.0, 0.0], [2.762, 2.762, 0.0], [0.0, 0.0, 4.079402], [2.762, 2.762, 4.079402], [2.762, 0.0, 2.039701], [0.0, 2.762, 2.039701], [2.762, 0.0, 6.119103], [0.0, 2.762, 6.119103]]}, "structure_after_relaxing_A": {"symbols": ["O", "O", "O", "O", "O", "O", "O", "O", "O", "O", "O", "O", "In", "In", "In", "In", "Y", "Y", "Y", "Y"], "cell": [[5.524, 0.0, 0.0], [0.0, 5.524, 0.0], [0.0, 0.0, 8.39142]], "positions": [[1.081411, 1.672481, 7.72727], [3.843411, 1.089519, 0.664151], [1.680589, 4.434481, 7.72727], [4.442589, 3.851519, 0.664151], [0.780324, 0.356829, 2.097855], [1.981676, 3.118829, 2.097855], [1.081411, 1.672481, 4.859861], [3.843411, 1.089519, 3.53156], [1.680589, 4.434481, 4.859861], [4.442589, 3.851519, 3.53156], [4.743676, -0.356829, 6.293565], [3.542324, 2.405171, 6.293565], [-0.0, 0.0, -0.0], [2.762, 2.762, -0.0], [0.0, 0.0, 4.19571], [2.762, 2.762, 4.19571], [2.898533, -0.323773, 2.097855], [-0.136533, 2.438227, 2.097855], [2.625467, 0.323773, 6.293565], [0.136533, 3.085773, 6.293565]]}}], "superlattice": {"thicknesses_A": {"KTa₀.₇₅Sb₀.₂₅O₃": 22.1, "YInO₃": 27.3}, "atoms_held": [1, 3, 6, 8, 11, 14, 17, 20, 23, 26, 29, 31, 34, 36, 39, 42, 45, 48, 51, 53, 56, 59, 63, 66, 70, 73, 76, 79, 82, 85, 89, 92, 95, 98, 102, 105, 108, 111, 115, 118], "structure_before_relaxing_A": {"symbols": ["O", "O", "O", "O", "O", "O", "O", "O", "O", "O", "O", "O", "O", "O", "O", "O", "O", "O", "O", "O", "O", "O", "O", "O", "O", "O", "O", "O", "O", "O", "O", "O", "O", "Ta", "Ta", "Ta", "Ta", "Ta", "Ta", "Ta", "Ta", "Sb", "Sb", "Sb", "K", "K", "K", "K", "K", "K", "K", "K", "K", "K", "K", "O", "O", "O", "O", "O", "O", "O", "O", "O", "O", "O", "O", "O", "O", "O", "O", "O", "O", "O", "O", "O", "O", "O", "O", "O", "O", "O", "O", "O", "O", "O", "O", "O", "O", "O", "O", "O", "O", "O", "In", "In", "In", "In", "In", "In", "In", "In", "In", "In", "In", "In", "In", "Y", "Y", "Y", "Y", "Y", "Y", "Y", "Y", "Y", "Y", "Y", "Y", "Y"], "cell": [[5.524, 0.0, 0.0], [0.0, 5.524, 0.0], [-3e-05, 2.8e-05, 49.334295]], "positions": [[1.380536, 1.381215, 49.334277], [1.380555, 1.381198, 8.022593], [1.380544, 1.381208, 16.045204], [4.142801, 1.380576, 8.022633], [4.14279, 1.380586, 16.045244], [1.381158, 4.143462, 49.334273], [1.381177, 4.143444, 8.022589], [1.381166, 4.143454, 16.0452], [4.143423, 4.142822, 8.022629], [4.143412, 4.142832, 16.04524], [8e-06, 5.523996, 2.006508], [-3e-06, 6e-06, 10.029119], [5.523986, 1.6e-05, 18.05173], [2.761951, 2.761994, 2.003874], [2.76194, 2.762004, 10.026485], [2.761929, 2.762014, 18.049096], [1.382789, 1.382849, 4.011336], [1.382778, 1.382859, 12.033947], [1.382767, 1.382869, 20.056558], [4.141146, 1.382796, 4.011275], [4.141135, 1.382806, 12.033886], [4.141124, 1.382816, 20.056497], [1.382843, 4.141214, 4.011336], [1.382832, 4.141224, 12.033947], [1.382821, 4.141234, 20.056558], [4.1412, 4.141161, 4.011276], [4.141189, 4.141171, 12.033887], [4.141178, 4.141181, 20.056498], [5.523981, 1.4e-05, 6.016103], [5.52397, 2.4e-05, 14.038714], [2.762038, 2.762016, 6.018737], [2.762027, 2.762026, 14.041348], [2.762016, 2.762036, 22.063959], [-0.0, 0.0, -0.0], [5.523989, 1e-05, 8.022611], [5.523978, 2e-05, 16.045222], [2.761989, 2.76201, 8.022611], [2.761978, 2.76202, 16.045222], [5.523995, 5e-06, 4.011306], [5.523984, 1.5e-05, 12.033917], [5.523973, 2.5e-05, 20.056528], [2.761995, 2.762005, 4.011306], [2.761984, 2.762015, 12.033917], [2.761973, 2.762025, 20.056528], [2.761977, 4e-06, 2.003401], [2.761966, 1.4e-05, 10.026012], [2.761955, 2.4e-05, 18.048623], [5.523981, 2.762013, 2.003407], [5.52397, 2.762023, 10.026018], [5.523959, 2.762033, 18.048629], [2.762012, 6e-06, 6.01921], [2.762001, 1.6e-05, 14.041821], [8e-06, 2.761997, 6.019204], [-3e-06, 2.762007, 14.041815], [-1.4e-05, 2.762017, 22.064426], [1.081381, 1.672509, 23.495885], [1.081381, 1.672509, 31.887305], [1.081381, 1.672508, 40.278725], [3.843381, 1.089546, 24.824186], [3.843381, 1.089546, 33.215606], [3.843381, 1.089546, 41.607026], [3.843411, 1.089519, 0.664151], [1.680559, 4.434508, 23.495885], [1.680559, 4.434508, 31.887305], [1.680559, 4.434508, 40.278725], [4.442559, 3.851546, 24.824186], [4.442559, 3.851546, 33.215606], [4.442559, 3.851546, 41.607026], [4.442589, 3.851519, 0.664151], [0.780294, 0.356857, 26.25789], [0.780294, 0.356857, 34.64931], [0.780294, 0.356857, 43.04073], [1.981646, 3.118856, 26.25789], [1.981646, 3.118856, 34.64931], [1.981646, 3.118856, 43.04073], [1.081381, 1.672509, 29.019896], [1.081381, 1.672509, 37.411316], [1.081381, 1.672509, 45.802736], [3.843381, 1.089546, 27.691595], [3.843381, 1.089546, 36.083015], [3.843381, 1.089546, 44.474435], [1.680559, 4.434508, 29.019896], [1.680559, 4.434508, 37.411316], [1.680559, 4.434508, 45.802736], [4.442559, 3.851546, 27.691595], [4.442559, 3.851546, 36.083015], [4.442559, 3.851546, 44.474435], [4.743646, 5.167199, 22.06218], [4.743646, 5.167198, 30.4536], [4.743646, 5.167199, 38.84502], [4.743646, 5.167199, 47.23644], [3.542294, 2.405198, 30.4536], [3.542294, 2.405198, 38.84502], [3.542294, 2.405198, 47.23644], [5.52397, 2.8e-05, 24.160035], [5.52397, 2.8e-05, 32.551455], [5.52397, 2.8e-05, 40.942875], [2.76197, 2.762027, 24.160035], [2.76197, 2.762028, 32.551455], [2.76197, 2.762027, 40.942875], [2.762, 2.762, -0.0], [5.52397, 2.8e-05, 28.355745], [5.52397, 2.8e-05, 36.747165], [5.52397, 2.8e-05, 45.138585], [2.76197, 2.762028, 28.355745], [2.76197, 2.762028, 36.747165], [2.76197, 2.762028, 45.138585], [2.898503, 5.200254, 26.25789], [2.898503, 5.200255, 34.64931], [2.898503, 5.200255, 43.04073], [5.387437, 2.438254, 26.25789], [5.387437, 2.438254, 34.64931], [5.387437, 2.438254, 43.04073], [2.625437, 0.323801, 22.06218], [2.625437, 0.323801, 30.4536], [2.625437, 0.323801, 38.84502], [2.625437, 0.323801, 47.23644], [0.136503, 3.0858, 30.4536], [0.136503, 3.0858, 38.84502], [0.136503, 3.0858, 47.23644]]}, "structure_after_relaxing_A": {"symbols": ["O", "O", "O", "O", "O", "O", "O", "O", "O", "O", "O", "O", "O", "O", "O", "O", "O", "O", "O", "O", "O", "O", "O", "O", "O", "O", "O", "O", "O", "O", "O", "O", "O", "Ta", "Ta", "Ta", "Ta", "Ta", "Ta", "Ta", "Ta", "Sb", "Sb", "Sb", "K", "K", "K", "K", "K", "K", "K", "K", "K", "K", "K", "O", "O", "O", "O", "O", "O", "O", "O", "O", "O", "O", "O", "O", "O", "O", "O", "O", "O", "O", "O", "O", "O", "O", "O", "O", "O", "O", "O", "O", "O", "O", "O", "O", "O", "O", "O", "O", "O", "O", "In", "In", "In", "In", "In", "In", "In", "In", "In", "In", "In", "In", "In", "Y", "Y", "Y", "Y", "Y", "Y", "Y", "Y", "Y", "Y", "Y", "Y", "Y"], "cell": [[5.524, 0.0, 0.0], [0.0, 5.524, 0.0], [-3e-05, 2.8e-05, 49.334295]], "positions": [[1.054347, 1.529583, 48.752863], [1.380555, 1.381198, 8.022593], [1.379286, 1.382528, 16.011142], [4.142801, 1.380576, 8.022633], [4.134374, 1.388552, 16.083703], [1.570257, 4.432799, 48.735427], [1.381177, 4.143444, 8.022589], [1.371374, 4.141648, 15.994092], [4.143423, 4.142822, 8.022629], [4.131625, 4.144925, 16.065503], [0.093522, 5.537775, 1.927902], [-3e-06, 6e-06, 10.029119], [5.624691, -0.009833, 18.035255], [2.667831, 2.757175, 2.070938], [2.76194, 2.762004, 10.026485], [2.618385, 2.814707, 18.057382], [1.375958, 1.356189, 4.071397], [1.382778, 1.382859, 12.033947], [1.302846, 1.482871, 20.227528], [4.144275, 1.363054, 4.007383], [4.141135, 1.382806, 12.033886], [4.00731, 1.269699, 19.827945], [1.362055, 4.131941, 4.067769], [1.382832, 4.141224, 12.033947], [1.609156, 4.397399, 20.369089], [4.142857, 4.13988, 4.003473], [4.141189, 4.141171, 12.033887], [4.30865, 4.02099, 19.852031], [5.50579, -0.005956, 6.02115], [5.52397, 2.4e-05, 14.038714], [2.774991, 2.75808, 6.022684], [2.762027, 2.762026, 14.041348], [3.09097, 2.579909, 21.92376], [-0.111251, -0.015894, -0.028939], [5.523989, 1e-05, 8.022611], [5.521066, -0.002953, 16.054927], [2.761989, 2.76201, 8.022611], [2.743132, 2.765313, 16.025577], [5.526379, -0.012469, 4.03754], [5.523984, 1.5e-05, 12.033917], [5.448084, 0.038431, 20.0796], [2.753658, 2.749448, 4.003763], [2.761984, 2.762015, 12.033917], [2.778912, 2.818893, 20.035516], [2.735735, -0.042644, 2.065574], [2.761966, 1.4e-05, 10.026012], [2.738751, -0.000686, 18.000539], [5.526256, 2.713044, 2.070789], [5.52397, 2.762023, 10.026018], [5.510133, 2.73679, 17.993352], [2.761851, -0.005963, 6.023972], [2.762001, 1.6e-05, 14.041821], [-0.003862, 2.755476, 6.024053], [-3e-06, 2.762007, 14.041815], [5.581722, 2.942826, 22.158899], [1.360341, 1.474816, 23.56165], [1.081381, 1.672509, 31.887305], [1.084348, 1.677643, 40.277557], [4.038686, 1.117776, 24.771464], [3.843381, 1.089546, 33.215606], [3.853334, 1.105009, 41.605397], [3.784609, 0.916155, -0.000462], [2.011756, 4.550794, 23.738439], [1.680559, 4.434508, 31.887305], [1.679606, 4.437649, 40.27668], [4.559868, 3.831031, 24.818022], [4.442559, 3.851546, 33.215606], [4.436527, 3.868193, 41.611082], [4.634271, 3.760309, 0.007078], [0.862889, 0.348493, 26.330945], [0.780294, 0.356857, 34.64931], [0.802472, 0.375444, 43.030663], [2.039452, 3.116395, 26.286259], [1.981646, 3.118856, 34.64931], [1.974067, 3.135182, 43.035514], [1.102112, 1.673547, 29.022085], [1.081381, 1.672509, 37.411316], [1.087588, 1.667659, 45.839529], [3.882118, 1.099518, 27.653781], [3.843381, 1.089546, 36.083015], [3.865499, 1.101018, 44.46363], [1.680487, 4.409695, 29.062985], [1.680559, 4.434508, 37.411316], [1.691705, 4.439102, 45.833047], [4.460999, 3.863868, 27.681833], [4.442559, 3.851546, 36.083015], [4.449323, 3.864053, 44.482096], [5.008652, 5.542529, 21.967915], [4.745537, 5.166671, 30.458113], [4.743646, 5.167199, 38.84502], [4.870718, 5.262889, 47.226531], [3.556865, 2.3999, 30.455104], [3.542294, 2.405198, 38.84502], [3.458193, 2.473523, 47.151811], [5.708047, -0.066466, 24.253498], [5.52397, 2.8e-05, 32.551455], [5.52869, 0.00735, 40.937914], [2.808266, 2.736049, 24.245798], [2.76197, 2.762028, 32.551455], [2.761988, 2.769316, 40.938115], [2.788036, 2.79411, -0.044703], [5.54766, -0.004524, 28.370856], [5.52397, 2.8e-05, 36.747165], [5.569905, 0.006134, 45.107792], [2.792881, 2.765728, 28.364119], [2.76197, 2.762028, 36.747165], [2.733208, 2.765869, 45.107792], [2.978798, 5.205266, 26.176106], [2.898503, 5.200255, 34.64931], [2.921474, 5.210824, 43.039938], [5.442893, 2.422807, 26.300713], [5.387437, 2.438254, 34.64931], [5.375021, 2.448437, 43.039222], [2.686719, 0.320922, 22.138815], [2.629376, 0.32107, 30.458612], [2.625437, 0.323801, 38.84502], [2.664861, 0.336181, 47.266634], [0.153646, 3.087311, 30.453769], [0.136503, 3.0858, 38.84502], [0.078571, 3.075059, 47.257876]]}}, "run_times": ["r²SCAN relaxation of a strained layer in the DFT code, 4 runs (20 atoms): 32 to 82 s each on 16 vCPUs (AMD EPYC, Intel Xeon).", "r²SCAN bands and permittivity of a strained layer in the DFT code, 2 runs (20 atoms): 94 to 163 s each on 16 vCPUs (Intel Xeon).", "r²SCAN, HSE06, dielectric-dependent hybrid and spin–orbit levels of a strained layer in the DFT code, 2 runs (20 atoms): 67 to 87 s each on 16 vCPUs (AMD EPYC).", "r²SCAN relaxation of the superlattice (120 atoms): 307 s on 16 vCPUs (Intel Xeon)."]}